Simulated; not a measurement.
{"formula": "RbRuHCl6", "space_group": "P-1", "property": "magnetic ground state among collinear orders", "method": {"name": "r²SCAN+rVV10", "program": "dft", "known_error": "On insulators without a U in our tests, it told rightly whether a magnet has a net moment or is an antiferromagnet in 124 of 135, missed measured ordered moments by 0.4 μB on average, and gave an order to 9 of 22 that really have none. Its competing phases and elements may have used any of our builds. Put on one zero, their energies agreed within 0.13 meV per atom in nine of ten, but about one magnetic run in fifty ended in another state."}, "notes": ["The moments are spins alone, and a site's is that within a sphere whose radius is about 0.4 of its atom's shortest bond. That holds only a third to three quarters of a 4d or 5d ion's spin.", "A label such as Cl2 counts that element's sites, in the structure's order.", "Without a U, the gap in r²SCAN+rVV10 of a compound with moments on an open d shell can be several times too narrow."], "caution": "Some of these results are doubtful; see the notes after them.", "values": {"magnetic_order": "antiferromagnetic", "kind_of_order_is_decided_in_this_method": true, "net_moment_μB_per_formula_unit": 0.0, "site_moments_μB": {"Ru": [1.27, -1.27], "Cl2": [0.09, -0.09], "Cl3": [0.06, -0.06]}, "list_of_orders": [{"order": "the ground state's order (spins opposed in half of the Ru–Ru pairs at 5.98 Å and all at 6.19 Å)", "energy_meV_per_magnetic_atom": -7.5}, {"order": "spins opposed in all of the Ru–Ru pairs at 5.98 Å and all at 6.19 Å", "energy_meV_per_magnetic_atom": -6.0}, {"order": "spins opposed in none of the Ru–Ru pairs at 5.98 Å and all at 6.19 Å", "energy_meV_per_magnetic_atom": -4.9}, {"order": "spins opposed in half of the Ru–Ru pairs at 5.98 Å and none at 6.19 Å", "energy_meV_per_magnetic_atom": -2.4}, {"order": "parallel spins", "energy_meV_per_magnetic_atom": 0}]}, "structure": {"cell": {"a": 5.974, "b": 5.98, "c": 6.19, "alpha": 78.11, "beta": 77.18, "gamma": 94.43}, "sites": [["Rb", "1a", 0, 0, 0], ["Ru", "1h", 0.5, 0.5, 0.5], ["H", "1g", 0, 0.5, 0.5], ["Cl", "2i", 0.159, 0.3143, 0.4447], ["Cl", "2i", 0.2865, 0.5661, 0.8344], ["Cl", "2i", 0.4323, 0.848, 0.2924]], "relaxed_in": "r²SCAN+rVV10", "starting_structure": "a calculated one from the Alexandria database"}, "ground_state": {"method": "r²SCAN+rVV10", "program": "dft", "energy_above_hull_meV_per_atom": 41}, "notes_on_the_results": {"notes": ["By their coarse meshes of k-points, the list's energies can be several meV off.", "Spins are opposed in half of the Ru–Ru pairs at 5.98 Å and in all at 6.19 Å. The spins form alternating (101) layers, 4.7 Å apart.", "This is the lowest state found from 13 collinear starts. The list's distances and energies, per Ru, are from rougher runs with fewer k-points, on the structure relaxed from parallel spins. With the full k-points, and relaxed only where that promised a gain, this state lies 7.5 meV per Ru below parallel spins. Relaxing this order promised next to no gain, so its structure is the one to which the parallel start relaxed. The list leaves out further states, from −1.9 up.", "The ground state leaves out spin–orbit coupling, which is strong on Ru, and can change or remove the moments, and with them the order and any gap."]}}